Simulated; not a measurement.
{"material": "Al0.75Sc0.25N with Ga on 8.33% of the cation sites, as a (0001) film at +2% biaxial strain", "series": ["Al0.75Sc0.25N with 4 X on cation sites, in a cell of 48 formula units, as a film at +2% strain: the element X changes", "Al0.75Sc0.25N with 4 Ga on cation sites, in a cell of 48 formula units, as a film: the strain changes", "Al0.75Sc0.25N with n Ga on cation sites, in a cell of 48 formula units, as a film at +2% strain: the number n changes"], "method": "Plane-wave PAW DFT in our DFT code, with static nuclei, in a neutral periodic cell of 48 formula units, Al32Sc12Ga4N48. Structures were searched with the learned potential PET-MAD, which also proposed the steps, and relaxed on r²SCAN+rVV10's forces at the k-point (¼, ¼, ¼). Values in r²SCAN, PBEsol and LDA are each relaxed again in that functional, on its own lattice, and HSE06's are single points on the r²SCAN+rVV10 structures. Energies, gaps and charges are taken on four k-points that include Γ, after a search for lower electronic states, which also tries spin in the main method, and in the others if the gap is narrow. A gap is between the last filled and the first empty level there, a defect's included. The smooth cutoff is centred at 570 eV, or 510 eV in HSE06. The film is a bulk cell with no surfaces, whose plane is held at this strain from the same composition's stress-free wurtzite phase (positive is tensile). Its height is free. The cations are in one fixed quasi-random arrangement. VASP 6.6.1 repeated the r²SCAN+rVV10 points at (¼, ¼, ¼) and 600 eV. Coordinations are Hoppe's effective ones, with their weighted bond lengths. The dopants' and vacancies' sites aren't searched again in the reversed state, so it can differ in energy. Uniform reversal is a climbing elastic band on which the columns of atoms along c are held in step. The atoms are otherwise free. A barrier is its top over the starting state. That top wasn't tested for a second unstable direction, so a lower way may lie beside it. The polarisation is half the charge that a reversal moves along c, by Berry phases. Those phases, and the images' and the reversed state's energies, are at (¼, ¼, ¼). The steepest slope is the field along c at which the band's own path would run downhill throughout. Nothing is relaxed in a field, so it only estimates the intrinsic coercive field. Real films switch by nuclei and moving walls, at lower fields. The free path holds no atoms, and its barrier depends on the cell's size. It was searched with PET-MAD, on which its way between the saddles rests. The other methods have only the saddle that is highest in the main one.", "known_errors": ["The checks against measurements give mean differences, for r²SCAN+rVV10 unless another method is named. Our marks were set beforehand. A value's is in brackets, and changes between compositions or stresses have to be within 50% of their size, with 80% going the right way.", "The polarisation, against the remanent one of AlScN, AlBN, AlYN, AlGdN, GaScN and ZnMgO films: 7% off on 15 values (mark 10%); the changes are 37% off; 6 of 6 go the right way. This met our marks.", "The steepest slope of a uniform reversal's energy against its polarisation, in stress-free cells, against alloy films' coercive fields: 4.0 times as large on 9 values (mark 50%). This missed our marks. In clamped AlScN it's 6 times. Films switch by nuclei and moving walls.", "That slope's relative changes, against those of coercive fields: the changes are 39% off; 12 of 14 go the right way. This met our marks.", "Barriers have no measured values. Other dopants weren't checked, nor the effects of vacancies.", "VASP's r²SCAN+rVV10 differs by 1% on 6 barriers (of 228 meV per formula unit on average).", "In undoped crystals, on 24 barriers (of 409 meV per formula unit on average), the differences from the RPA are 3% for r²SCAN+rVV10, 4% for r²SCAN, 8% for PBEsol, 4% for LDA and 2% for HSE06.", "The free path is searched twice, the second time harder, and the lower sound one is kept. ", "Our DFT code warns that the Berry phases' mesh is coarse, but 2×2×4 k-points changed 7 polarisations by 0.2% at most.", "Another quasi-random arrangement of the dopants changed 12 uniform barriers by 4% on average, and 19 meV per formula unit at most."], "starting_state": {"r²SCAN+rVV10": {"a_A": 3.288, "c_A": 4.919, "c_over_a": 1.496, "mean_u": 0.3995, "least_and_most_buckling_of_a_column_A": [0.26, 0.57], "volume_per_cation_site_A3": 23.03, "by_element": {"Al": {"coordination": 4.0, "bond_A": 1.917, "bader_charge_e": 2.49}, "Ga": {"coordination": 4.0, "bond_A": 1.97, "bader_charge_e": 1.64}, "Sc": {"coordination": 4.0, "bond_A": 2.094, "bader_charge_e": 1.9}, "N": {"coordination": 3.8, "bond_A": 1.951, "bader_charge_e": -2.27}}, "mean_stress_in_the_plane_GPa": 6.4}, "gap_eV": {"r²SCAN+rVV10": 3.52, "HSE06": 4.4}}, "uniform_reversal": {"by the layered hexagonal structure": {"motion": "Each buckled layer flattens, and buckles the other way.", "barrier_meV_per_formula_unit": {"r²SCAN+rVV10": 180.6, "r²SCAN": 190.5, "PBEsol": 145.4, "LDA": 140.7, "HSE06": 181.6, "r²SCAN+rVV10 in VASP": 178.7}, "polarisation_uC_per_cm2": {"r²SCAN+rVV10": 105.7, "r²SCAN": 106.5, "PBEsol": 103.8, "LDA": 104.3}, "steepest_slope_as_a_field_there_and_back_MV_per_cm": {"r²SCAN+rVV10": [19.7, 19.1], "r²SCAN": [20.5, 19.8], "PBEsol": [16.4, 15.9], "LDA": [16.4, 15.8]}, "reversed_state's_energy_meV_per_formula_unit": {"r²SCAN+rVV10": 4.7, "r²SCAN": 4.7, "PBEsol": 4.1, "LDA": 4.1}, "r²SCAN+rVV10": {"anions'_mean_travel_against_the_cations_A": 0.989, "effective_charge_of_an_anion_over_that_travel_e": -3.07, "images": {"charge_switched_uC_per_cm2": [0.0, 7.6, 17.9, 31.9, 50.2, 74.7, 105.8, 135.7, 160.0, 178.6, 192.9, 203.6, 211.4], "energy_meV_per_formula_unit": [0.0, 9.2, 35.7, 75.1, 119.5, 161.1, 180.4, 162.5, 122.8, 79.0, 39.8, 13.6, 4.7], "largest_force_left_eV_per_A": 0.03}}, "top": {"r²SCAN+rVV10": {"a_A": 3.288, "c_A": 4.416, "c_over_a": 1.343, "mean_u": 0.5001, "least_and_most_buckling_of_a_column_A": [-0.01, 0.0], "volume_per_cation_site_A3": 20.67, "by_element": {"Al": {"coordination": 3.9, "bond_A": 1.899, "bader_charge_e": 2.52}, "Ga": {"coordination": 3.7, "bond_A": 1.92, "bader_charge_e": 1.71}, "Sc": {"coordination": 4.6, "bond_A": 2.068, "bader_charge_e": 1.87}, "N": {"coordination": 3.9, "bond_A": 1.935, "bader_charge_e": -2.29}}, "mean_stress_in_the_plane_GPa": -15.5}, "gap_eV": {"r²SCAN+rVV10": 2.13, "HSE06": 2.95}}}}, "lowest_free_path_found": {"search": "PET-MAD relaxed 10 paths, towards 1 reversed state. The one that was kept, by its r²SCAN+rVV10 top, began as the route by the layered hexagonal structure, taken by single columns. It has 18 high summits in PET-MAD, of which r²SCAN+rVV10 refined 2.", "barrier_meV_per_formula_unit": {"r²SCAN+rVV10": 61.2, "r²SCAN": 59.7, "PBEsol": 57.6, "LDA": 58.8, "HSE06": 59.1, "r²SCAN+rVV10 in VASP": 61.6}, "r²SCAN+rVV10": {"barrier_eV_per_cell": 2.94, "barrier_over_the_lowest_uniform_one": 0.34, "columns_at_the_top": {"under a fifth of the way": 8, "on their way": 1, "over four fifths of the way": 15}}, "top": {"r²SCAN+rVV10": {"a_A": 3.288, "c_A": 4.919, "c_over_a": 1.496, "mean_u": 0.5297, "least_and_most_buckling_of_a_column_A": [-0.58, 0.57], "volume_per_cation_site_A3": 23.03, "by_element": {"Al": {"coordination": 3.9, "bond_A": 1.908, "bader_charge_e": 2.5}, "Ga": {"coordination": 3.9, "bond_A": 1.952, "bader_charge_e": 1.65}, "Sc": {"coordination": 4.1, "bond_A": 2.099, "bader_charge_e": 1.9}, "N": {"coordination": 3.8, "bond_A": 1.943, "bader_charge_e": -2.27}}, "mean_stress_in_the_plane_GPa": 4.0}, "gap_eV": {"r²SCAN+rVV10": 3.06, "HSE06": 3.93}}}, "changes": {"from": "Al0.75Sc0.25N with Ga on 8.33% of the cation sites, as a (0001) film at 0% biaxial strain", "the barrier to uniform reversal by the layered hexagonal structure, in meV per formula unit": {"r²SCAN+rVV10": -126.9, "r²SCAN": -125.4, "PBEsol": -122.0, "LDA": -126.3, "HSE06": -125.3, "methods_agree_on_the_sign": "yes"}, "the barrier on the lowest free path found, in meV per formula unit": {"r²SCAN+rVV10": -15.7, "r²SCAN": -14.6, "PBEsol": -15.9, "LDA": -17.3, "HSE06": -14.8, "methods_agree_on_the_sign": "yes"}, "the polarisation that reverses by the layered hexagonal structure, in μC/cm²": {"r²SCAN+rVV10": -12.5, "r²SCAN": -11.9, "PBEsol": -13.3, "LDA": -14.1, "methods_agree_on_the_sign": "yes"}}, "r²SCAN+rVV10_structure_at_the_top_by_the_layered_hexagonal_structure": {"cell_A": [[9.864, 0.0, 0.0], [0.0, 11.39, 0.0], [0.0, 0.0, 8.831]], "fractional_positions": {"Al": "0.9963 0.0063 0.9743; 0.1566 0.2534 0.9795; 0.9986 0.1640 0.2284; 0.1637 0.4132 0.2243; 0.9959 0.0021 0.4750; 0.1571 0.2501 0.4695; 0.9935 0.1665 0.7206; 0.9987 0.4986 0.9737; 0.1606 0.9223 0.2277; 0.9957 0.5010 0.4741; 0.1595 0.7525 0.4763; 0.9940 0.6671 0.7203; 0.1584 0.9191 0.7222; 0.3287 0.1710 0.2267; 0.4995 0.4103 0.2303; 0.5054 0.2467 0.4738; 0.3307 0.4960 0.9771; 0.5041 0.7454 0.9705; 0.5026 0.9208 0.2283; 0.5059 0.7515 0.4788; 0.5061 0.9158 0.7214; 0.8374 0.2494 0.9753; 0.6693 0.1615 0.2319; 0.6725 0.9981 0.4751; 0.8330 0.2478 0.4739; 0.6733 0.1616 0.7193; 0.8358 0.7504 0.9695; 0.8392 0.9198 0.2309; 0.6717 0.5006 0.4747; 0.8365 0.7527 0.4786; 0.6761 0.6720 0.7198; 0.8380 0.9172 0.7182", "Ga": "0.1567 0.4157 0.7237; 0.0006 0.6694 0.2273; 0.8367 0.4143 0.7215; 0.6720 0.5039 0.9756", "Sc": "0.1565 0.7510 0.9744; 0.3310 0.9991 0.9765; 0.5051 0.2506 0.9808; 0.3330 0.9981 0.4739; 0.3267 0.1706 0.7235; 0.5098 0.4173 0.7242; 0.3340 0.6662 0.2255; 0.3286 0.4927 0.4738; 0.3327 0.6713 0.7238; 0.6746 0.9944 0.9746; 0.8344 0.4128 0.2261; 0.6706 0.6702 0.2271", "N": "0.9992 0.0035 0.2271; 0.1602 0.2480 0.2256; 0.9971 0.1647 0.4741; 0.1486 0.4104 0.4646; 0.9976 0.0044 0.7223; 0.1472 0.2532 0.7239; 0.9971 0.1685 0.9752; 0.1626 0.4173 0.9835; 0.0097 0.5059 0.2243; 0.1600 0.7605 0.2287; 0.9984 0.6650 0.4828; 0.1518 0.9144 0.4743; 0.9977 0.5040 0.7234; 0.1513 0.7571 0.7220; 0.9847 0.6575 0.9649; 0.1522 0.9250 0.9753; 0.3327 0.0028 0.2269; 0.5020 0.2441 0.2315; 0.3298 0.1806 0.4715; 0.5134 0.4097 0.4747; 0.3326 0.9881 0.7228; 0.5137 0.2407 0.7226; 0.3193 0.1767 0.9789; 0.5014 0.4268 0.9792; 0.3329 0.4840 0.2245; 0.5007 0.7624 0.2282; 0.3322 0.6774 0.4763; 0.5138 0.9135 0.4767; 0.3239 0.4929 0.7269; 0.5153 0.7537 0.7210; 0.3417 0.6605 0.9749; 0.5013 0.9041 0.9731; 0.6701 0.9976 0.2304; 0.8335 0.2366 0.2306; 0.6689 0.1624 0.4734; 0.8345 0.4143 0.4732; 0.6722 0.9981 0.7198; 0.8320 0.2469 0.7186; 0.6818 0.1685 0.9774; 0.8373 0.4126 0.9746; 0.6554 0.4947 0.2340; 0.8444 0.7601 0.2298; 0.6711 0.6676 0.4776; 0.8358 0.9175 0.4759; 0.6820 0.5112 0.7166; 0.8358 0.7551 0.7182; 0.6717 0.6713 0.9696; 0.8497 0.9093 0.9734"}}, "run_times": ["one route's r²SCAN+rVV10 relaxations and elastic bands in our DFT code, with starts and steps from PET-MAD (96 atoms): 1,293 s on 8 vCPUs (Intel Xeon).", "a search for paths with PET-MAD, and its r²SCAN+rVV10 saddles in our DFT code, 2 runs (96 atoms): 2,322 to 4,636 s each on 16 vCPUs (Intel Xeon).", "r²SCAN+rVV10 single points in our DFT code, with a search for lower electronic states and Bader charges (96 atoms): 468 s on 8 vCPUs (AMD EPYC).", "the phases, bands and saddle relaxed again in r²SCAN, in our DFT code, with steps from PET-MAD (96 atoms): 485 s on 8 vCPUs (Intel Xeon).", "r²SCAN single points in our DFT code, with a search for lower electronic states (96 atoms): 270 s on 8 vCPUs (Intel Xeon).", "the phases, bands and saddle relaxed again in PBEsol, in our DFT code, with steps from PET-MAD (96 atoms): 580 s on 8 vCPUs (Intel Xeon).", "PBEsol single points in our DFT code, with a search for lower electronic states (96 atoms): 81 s on 8 vCPUs (Intel Xeon).", "the phases, bands and saddle relaxed again in LDA, in our DFT code, with steps from PET-MAD (96 atoms): 730 s on 8 vCPUs (Intel Xeon).", "LDA single points in our DFT code, with a search for lower electronic states (96 atoms): 55 s on 8 vCPUs (Intel Xeon).", "HSE06 single points in our DFT code, with a search for lower electronic states (96 atoms): 25 s on one H100.", "r²SCAN+rVV10 single points in our DFT code, with a search for lower electronic states and Berry phases (96 atoms): 758 s on 8 vCPUs (Intel Xeon).", "r²SCAN single points in our DFT code, with a search for lower electronic states and Berry phases (96 atoms): 397 s on 8 vCPUs (Intel Xeon).", "PBEsol single points in our DFT code, with a search for lower electronic states and Berry phases (96 atoms): 127 s on 8 vCPUs (Intel Xeon).", "LDA single points in our DFT code, with a search for lower electronic states and Berry phases (96 atoms): 224 s on 8 vCPUs (Intel Xeon)."]}